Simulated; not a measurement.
{"formula": "Ba4Np3S10", "space_group": "I4/mmm", "property": "magnetic ground state among collinear orders", "method": {"name": "r²SCAN+rVV10", "program": "dft", "known_error": "On compounds of Ce, Yb and the actinides in our tests, it told rightly whether a magnet has a net moment or is an antiferromagnet in 29 of 41, and gave moments to 30 of 43 that have no magnetic order."}, "notes": ["The moments are spins alone, and a site's is that within a sphere whose radius is about 0.4 of its atom's shortest bond.", "A label such as Np1 counts that element's sites, in the structure's order.", "The values with spin–orbit coupling rest on a further run, with no atom moved and the spins started along c. All the others leave it out. A small change in an actinide's spin doesn't show that the coupling matters little.", "A partly filled 5f shell has several states in r²SCAN, and a calculation can end in one that is up to 0.1 eV per atom above the lowest, with another gap and another ranking of the magnetic orders.", "The moments on neptunium are the spins alone, without the orbital moment, which opposes the spin and is usually as large or larger. The real moments on neptunium, and their order, may be quite different, or they may vanish.", "The fillings of the 5f orbitals in these states weren't compared, so some of the difference between them may not be a coupling of the spins.", "r²SCAN puts the filled 5f levels of neptunium too high and the empty ones too low, so the real gap may be much wider than r²SCAN's.", "With spin–orbit coupling a gap in r²SCAN+rVV10 is usually too narrow, so it needn't be nearer the real one than the gap without."], "caution": "Some of these results are doubtful; see the notes after them.", "structure": {"cell": {"a": 5.221, "c": 36.433}, "sites": [["Ba", "4e", 0, 0, 0.2994], ["Ba", "4e", 0, 0, 0.4306], ["Np", "2a", 0, 0, 0], ["Np", "4e", 0, 0, 0.1441], ["S", "4c", 0, 0.5, 0], ["S", "4e", 0, 0, 0.0716], ["S", "4e", 0, 0, 0.2159], ["S", "8g", 0, 0.5, 0.1408]], "relaxed_in": "r²SCAN+rVV10", "starting_structure": "a calculated one from the Alexandria database"}, "values": {"magnetic_order": "antiferromagnetic", "kind_of_order_is_decided_in_this_method": true, "net_moment_μB_per_formula_unit": 0.0, "site_moments_μB": {"Np1": [2.85, -2.85], "Np2": [2.85, -2.85], "S3": [0.03, -0.03]}, "with_spin_orbit": {"sizes_of_spin_moments_μB": {"Np": 2.68}}, "without_it_on_the_same_k_points": {"sizes_of_spin_moments_μB": {"Np": 2.85}}, "list_of_orders": [{"order": "the ground state's order (spins opposed in all of the Np1–Np1 pairs at 5.22 Å, all of the Np2–Np2 pairs at 5.22 Å, all of the Np1–Np2 pairs at 5.25 Å and half of the Np2–Np2 pairs at 8.55 Å)", "energy_meV_per_magnetic_atom": -192}, {"order": "spins opposed in half of the Np1–Np1 pairs at 5.22 Å, half of the Np2–Np2 pairs at 5.22 Å, all of the Np1–Np2 pairs at 5.25 Å and half of the Np2–Np2 pairs at 8.55 Å", "energy_meV_per_magnetic_atom": -189}, {"order": "spins opposed in all of the Np1–Np1 pairs at 5.22 Å, all of the Np2–Np2 pairs at 5.22 Å, none of the Np1–Np2 pairs at 5.25 Å and half of the Np2–Np2 pairs at 8.55 Å", "energy_meV_per_magnetic_atom": -188}, {"order": "parallel spins", "energy_meV_per_magnetic_atom": 0}]}, "ground_state": {"method": "r²SCAN+rVV10", "program": "dft", "energy_above_hull_meV_per_atom": 68}, "notes_on_the_results": {"notes": ["By their coarse meshes of k-points, the list's energies can be several meV off.", "Spins are opposed in all of the Np1–Np1 pairs at 5.22 Å and in all of the Np2–Np2 pairs at 5.22 Å. The pairs that S bridges at over 140° are Np–S–Np at 5.22 Å (175 to 180°) and 5.25 Å (180°), all opposed.", "This is the lowest state found from ten collinear starts. The list's distances and energies, per Np, are from rougher runs with fewer k-points, on the structure relaxed from parallel spins. With the two compared states relaxed and with the full k-points, this state lies 189 meV per Np below parallel spins. The list leaves out further states, from −185 up. In the list, the state at 0 is a metal.", "The ground state's band edges weren't searched for again with spin–orbit coupling, so its gap with that may be too wide."]}}